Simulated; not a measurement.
{"formula": "La2CoPdN", "space_group": "P4/mmm", "property": "electric field gradients and quadrupole couplings", "method": {"name": "r²SCAN", "program": "dft", "known_error": "In our tests on 74 crystals, none a known magnet or with a U, 83 quadrupole couplings lay typically 10% from the measured ones, but small ones can be far off, and in four salts with nearly degenerate d orbitals Fe's Mössbauer splittings were mostly 1.6 to 3 times too large."}, "notes": ["The gradients are for atoms at rest. Vzz is the tensor's principal value of largest size. A coupling is the size of eQVzz/h, for the isotope's tabulated quadrupole moment Q (Stone, IAEA, INDC(NDS)-0833, 2021).", "The gradients are those of the magnetic state, whose order, uneven filling of the orbitals or slight distortion can give a site a gradient or an asymmetry that the structure's symmetry forbids. Where it makes a site's atoms differ, the largest is given. An NQR line leaves out the hyperfine field of that order, which would split it.", "The remaining notes are on the crystal's structure and ground state.", "r²SCAN can give a metal moments that are too large, or that the real one lacks, and can choose the wrong order.", "r²SCAN puts the magnetic metals Cr, Fe and Co too low in energy beside many of their compounds, so this crystal's energy above the hull may be too high."], "caution": "Some of these results are doubtful; see the notes after them.", "structure": {"cell": {"a": 5.211, "c": 3.652}, "sites": [["La", "2e", 0, 0.5, 0.5], ["Co", "1a", 0, 0, 0], ["Pd", "1c", 0.5, 0.5, 0], ["N", "1b", 0, 0, 0.5]], "relaxed_in": "r²SCAN", "starting_structure": "a calculated one from the Alexandria database"}, "values": {"sites": {"La": {"Vzz_1e21_V_per_m2": -25.9, "asymmetry": 0.12, "isotope": "139La", "quadrupole_coupling_size_MHz": 129, "highest_NQR_line_MHz": 27.6}, "Co": {"Vzz_1e21_V_per_m2": -8.41, "asymmetry": 0.16, "Vzz_axis": "along c (towards a neighbouring N)", "isotope": "59Co", "quadrupole_coupling_size_MHz": 85.4, "highest_NQR_line_MHz": 18.2}, "Pd": {"Vzz_1e21_V_per_m2": null}, "N": {"Vzz_1e21_V_per_m2": 0.26, "asymmetry": 0.31, "isotope": "14N", "quadrupole_coupling_size_MHz": 0.127, "highest_NQR_line_MHz": 0.105}}}, "ground_state": {"method": "r²SCAN", "program": "dft", "energy_above_hull_meV_per_atom": 106, "magnetic_order": "antiferromagnetic"}, "notes_on_the_results": {"notes": ["In 10²¹ V/m², Vzz comes out as +1.61 (asymmetry 0.27) at Pd. That isn't given as a value, since it's what is left of large parts that cancel, on which our codes have disagreed.", "By Löwdin's projections, Co's d orbitals hold 7.69 electrons, and dxy + dx²−y² − (dxz + dyz)/2 − dz² is +0.44, with z along the axis of Vzz. These counts move charge from anions to cations, so they compare only between sites with like neighbours, and to about 0.03 electron. A positive imbalance makes Vzz more positive, but uneven p orbitals, which aren't counted, often outweigh it.", "At La and N, a coarser mesh of k-points may change the gradient by up to a quarter, or by 0.04 × 10²¹ V/m² where it is small."]}, "run_times": {"this_property": ["r²SCAN single point with electric field gradients, 2 runs (10 atoms, spin-polarised): 37 s (936 k-points) and 63 s (2,016 k-points) on 16 vCPUs (AMD EPYC).", "r²SCAN single point (10 atoms, 512 k-points, spin-polarised): 33 s on 16 vCPUs (AMD EPYC).", "Together these used 35 vCPU-minutes."]}}